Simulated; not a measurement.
{"formula": "SrLaFeRuO6", "space_group": "Pc", "property": "Bader charges", "method": {"name": "r²SCAN+U (U = 2.5 eV on Fe), with Bader's analysis of the density", "program": "our DFT code", "known_error": "In our tests on over 100 crystals, our DFT code's and VASP's mean charges of an element differed by 0.01 e in the median, and by about 0.3 e at most, in perchlorates, where our DFT code's match a calculation with all the electrons."}, "notes": ["A Bader charge is not an oxidation state: in a salt it's usually smaller, and in an alloy it also counts how the atoms share the space.", "Our own script averages the atoms' charges, and gives any maximum of the density on a bond between two like atoms of a non-metal or metalloid to those atoms.", "The remaining notes are on the crystal's structure and ground state.", "r²SCAN+U can choose the wrong magnetic order, or give one to a crystal that really has none."], "caution": "The crystal's structure or ground state is in some doubt; see the notes after the results.", "structure": {"cell": {"a": 5.558, "b": 5.549, "c": 9.713, "beta": 125.36}, "sites": [["Sr", "2a", 0, 0.2252, 0], ["La", "2a", 0.4952, 0.2844, 0.5031], ["Fe", "2a", 0.7474, 0.244, 0.2502], ["Ru", "2a", 0.2458, 0.2495, 0.7506], ["O", "2a", 0.001, 0.4752, 0.7826], ["O", "2a", 0.0768, 0.0311, 0.2863], ["O", "2a", 0.4352, 0.477, 0.2214], ["O", "2a", 0.4986, 0.0376, 0.7125], ["O", "2a", 0.5541, 0.262, 1.002], ["O", "2a", 0.927, 0.2425, 0.4993]], "relaxed_in": "r²SCAN+U (U = 2.5 eV on Fe)", "starting_structure": "a calculated one from the Materials Project"}, "values": {"mean_charges_e": {"Sr": 1.62, "La": 2.16, "Fe": 1.89, "Ru": 1.83, "O": -1.25}, "mean_basin_volumes_Å3": {"Sr": 15.3, "La": 17.5, "Fe": 7.4, "Ru": 10.4, "O": 11.9}}, "ground_state": {"method": "r²SCAN+U", "program": "our DFT code", "energy_above_hull_meV_per_atom": 8, "magnetic_order": "antiferromagnetic"}, "notes_on_the_results": {"notes": ["The remaining notes are on the crystal's structure and ground state.", "Against the structure on which the magnetic orders were first compared, the lowest one's relaxation shifts atoms by up to 0.05 Å.", "The crystal has moments on Ru, which has no U, and in our tests on such compounds the gap in r²SCAN+U was typically a third of HSE06's.", "The ground state leaves out spin–orbit coupling, which is strong on Ru, and can change or remove the moments, and with them the order and any gap."]}, "run_times": {"this_property": ["Our DFT code, r²SCAN+U single point with Bader charges (40 atoms, 80 k-points, spin-polarised): 3.0 min on 16 vCPUs (AMD EPYC)."]}}